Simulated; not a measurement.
{"series": "Mo on C's site in different crystals, at a charge of +2, as a scatterer of heat", "what_changes": "the host, in order of its own conductivity", "about": "These values are gathered from the members' own records, and the series may have further members that aren't given here. A pair of members is compared in the methods that have both. The methods disagree on it if two put it in opposite orders, each by more than any stated margin, and it's otherwise too close to tell if one is within that margin. Signs are counted likewise. A percentage is null where the mean size is within the margin. Agreement between methods doesn't show that they're right.", "quantities": [{"quantity": "the thermal resistivity that 1e20 defects per cm³ add at 300 K, in m K/kW", "methods_and_checks": ["Each value is from VASP's force constants in that method, our T-matrix for one defect, and phono3py's Boltzmann equation, with our own sum over the three lowest branches. HSE06 and PBEsol take part of their force constants from r²SCAN, so the three aren't independent. Scattering by free carriers is left out, and for dopants that give them the measured added resistivity is typically four times r²SCAN's. For other impurities r²SCAN's is typically off by a factor of 1.6, either way. Both missed our pass mark of 1.5. Defects nearly always lower the conductivity, so the tally of signs says little here."], "members": [{"member": "4H-SiC", "note": "It's at 2b (0.3333, 0.6667, 0.4381). In r²SCAN the guest has moved 1.5 Å off the site of the C that it replaces, so it isn't a plain substitution, and is more like an interstitial beside a vacancy.", "r²SCAN": 6.69, "HSE06": 6.43, "PBEsol": 7.16}, {"member": "3C-SiC", "note": "In r²SCAN the guest has moved 0.9 Å off the site of the C that it replaces, so it isn't a plain substitution.", "r²SCAN": 5.13, "HSE06": 5.25, "PBEsol": 5.62}, {"member": "diamond", "note": "In r²SCAN the guest has moved 0.6 Å off the site of the C that it replaces, so it isn't a plain substitution.", "r²SCAN": 2.2, "HSE06": 1.96, "PBEsol": 2.18}], "agreement": {"all methods": {"on_each_member's_sign": {"agree": 3, "disagree": 0}, "on_each_pair's_order": {"agree": 3, "disagree": 0}}, "HSE06 against r²SCAN": {"on_each_member's_sign": {"agree": 3, "disagree": 0}, "on_each_pair's_order": {"agree": 3, "disagree": 0}, "mean_difference": -0.127, "mean_absolute_difference_as_percent_of_the_mean_size": 4.4, "mean_absolute_difference_in_changes_between_members_as_percent_of_their_mean_size": 8.5}, "PBEsol against r²SCAN": {"on_each_member's_sign": {"agree": 3, "disagree": 0}, "on_each_pair's_order": {"agree": 3, "disagree": 0}, "mean_difference": 0.313, "mean_absolute_difference_as_percent_of_the_mean_size": 7.0, "mean_absolute_difference_in_changes_between_members_as_percent_of_their_mean_size": 11.4}}}, {"quantity": "the fall in the conductivity, as a mean over directions, at 300 K with 1e20 defects per cm³, in per cent", "methods_and_checks": ["Each value is from VASP's force constants in that method, our T-matrix for one defect, and phono3py's Boltzmann equation, with our own sum over the three lowest branches. HSE06 and PBEsol take part of their force constants from r²SCAN, so the three aren't independent. Scattering by free carriers is left out, and for dopants that give them the measured added resistivity is typically four times r²SCAN's. For other impurities r²SCAN's is typically off by a factor of 1.6, either way. Both missed our pass mark of 1.5. Defects nearly always lower the conductivity, so the tally of signs says little here."], "members": [{"member": "4H-SiC", "note": "It's at 2b (0.3333, 0.6667, 0.4381). In r²SCAN the guest has moved 1.5 Å off the site of the C that it replaces, so it isn't a plain substitution, and is more like an interstitial beside a vacancy.", "r²SCAN": 73.4, "HSE06": 74.5, "PBEsol": 74.8}, {"member": "3C-SiC", "note": "In r²SCAN the guest has moved 0.9 Å off the site of the C that it replaces, so it isn't a plain substitution.", "r²SCAN": 71.0, "HSE06": 73.1, "PBEsol": 72.2}, {"member": "diamond", "note": "In r²SCAN the guest has moved 0.6 Å off the site of the C that it replaces, so it isn't a plain substitution.", "r²SCAN": 83.2, "HSE06": 83.2, "PBEsol": 82.9}], "agreement": {"margin": 1.0, "all methods": {"on_each_member's_sign": {"agree": 3, "disagree": 0}, "on_each_pair's_order": {"agree": 3, "disagree": 0}}, "HSE06 against r²SCAN": {"on_each_member's_sign": {"agree": 3, "disagree": 0}, "on_each_pair's_order": {"agree": 3, "disagree": 0}, "mean_difference": 1.07, "mean_absolute_difference_as_percent_of_the_mean_size": 1.4, "mean_absolute_difference_in_changes_between_members_as_percent_of_their_mean_size": 17.2}, "PBEsol against r²SCAN": {"on_each_member's_sign": {"agree": 3, "disagree": 0}, "on_each_pair's_order": {"agree": 3, "disagree": 0}, "mean_difference": 0.767, "mean_absolute_difference_as_percent_of_the_mean_size": 1.3, "mean_absolute_difference_in_changes_between_members_as_percent_of_their_mean_size": 13.9}}}, {"quantity": "the guest's mean stiffness against being moved alone, as a change in per cent from that of the atom that it replaces", "methods_and_checks": ["Each value is from VASP's force constants in that method, our T-matrix for one defect, and phono3py's Boltzmann equation, with our own sum over the three lowest branches. HSE06 and PBEsol take part of their force constants from r²SCAN, so the three aren't independent. Scattering by free carriers is left out, and for dopants that give them the measured added resistivity is typically four times r²SCAN's. For other impurities r²SCAN's is typically off by a factor of 1.6, either way. Both missed our pass mark of 1.5."], "members": [{"member": "4H-SiC", "note": "It's at 2b (0.3333, 0.6667, 0.4381). In r²SCAN the guest has moved 1.5 Å off the site of the C that it replaces, so it isn't a plain substitution, and is more like an interstitial beside a vacancy.", "r²SCAN": 29.0, "HSE06": 31.0, "PBEsol": 31.0}, {"member": "3C-SiC", "note": "In r²SCAN the guest has moved 0.9 Å off the site of the C that it replaces, so it isn't a plain substitution.", "r²SCAN": 8.0, "HSE06": 5.0, "PBEsol": 6.0}, {"member": "diamond", "note": "In r²SCAN the guest has moved 0.6 Å off the site of the C that it replaces, so it isn't a plain substitution.", "r²SCAN": 23.0, "HSE06": 20.0, "PBEsol": 22.0}], "agreement": {"margin": 2.0, "all methods": {"on_each_member's_sign": {"agree": 3, "disagree": 0}, "on_each_pair's_order": {"agree": 3, "disagree": 0}}, "HSE06 against r²SCAN": {"on_each_member's_sign": {"agree": 3, "disagree": 0}, "on_each_pair's_order": {"agree": 3, "disagree": 0}, "mean_difference": -1.33, "mean_absolute_difference_as_percent_of_the_mean_size": 13.3, "mean_absolute_difference_in_changes_between_members_as_percent_of_their_mean_size": 23.8}, "PBEsol against r²SCAN": {"on_each_member's_sign": {"agree": 3, "disagree": 0}, "on_each_pair's_order": {"agree": 3, "disagree": 0}, "mean_difference": -0.333, "mean_absolute_difference_as_percent_of_the_mean_size": 8.3, "mean_absolute_difference_in_changes_between_members_as_percent_of_their_mean_size": 19.0}}}]}